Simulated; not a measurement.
{"material": "amorphous Ge₂₅Se₃₈Te₃₇", "family": "infrared chalcogenide glasses", "design": {"base": "Se", "second": "Ge", "second_percent": 25, "third": "Te", "third_percent": 37, "fourth": null, "fourth_percent": 0}, "nominal_atomic_percent": {"Ge": 25.0, "Se": 38.0, "Te": 37.0}, "method": "One cell of this glass, which learned potentials quenched from the melt and DFT then relaxed. One cell's values scatter about the glass's. The melts were cooled under a load, which was chosen to bring six trial glasses near their measured densities. So fast a quench leaves more disorder than a real glass has, and the composition may really crystallise or unmix. VASP then calculated the cells in r²SCAN+rVV10 at one k-point, without spin. A cell counts as relaxed if no force is over 0.15 eV/Å. A learned potential proposes how the ions follow a strain or a field, and directions in which it slides are pinned. That can leave one cell's modulus a fifth too high. The moduli are Voigt's averages, an upper bound. Neighbours are counted within 0.4 Å of the sum of their covalent radii but not across four-membered rings, and their means are over the atoms. The mean bond length averages each kind of bond's median. The formation energy is from the elements' crystals and molecules, whose runs had their own cutoff and k-meshes, with no correction. The electrons' responses are plain r²SCAN's. The spectrum is of independent electrons on a finer mesh, with the empty bands raised by HSE06's shift. Tauc's line is fitted where α is 100,000 to 400,000 per cm. The index is at 1550 nm, from that spectrum alone. The index leaves out the defects' absorption, below the Tauc gap or under 0.25 eV in r²SCAN. A nearly gapless cell's index can be a fifth from the others'.", "check_against_measurements": {"summary": "Against measurements on chalcogenide films and glasses, this method's mean error, and its root-mean-square error in a change, were: density 3% low and 4% (32 cases, and 1 with no value); Young's modulus 14% low and 20% (32 cases); index 7% high and 11% (18 cases); dielectric constant κ 4% high and 24% (8 cases, and 2 with no value); Tauc gap 22% low and 29% (27 cases). Over amorphous materials of all sorts, they were 1% high and 2% for 50 bond lengths, and 1% high and 13% for 53 coordination numbers. Between like materials the Tauc gap did no better than predicting no change. There were too few cases to judge dielectric constant κ. No formation energy or thermal conductivity was compared.", "properties": {"density": {"bar": "met", "least_change_taken_as_resolved": "10%"}, "Young's modulus": {"bar": "missed, with an error in a change of 20%, against a bar of 13% and 44% for predicting no change", "least_change_taken_as_resolved": "22%"}, "refractive index": {"bar": "missed, with an error in a change of 11%, against a bar of 3.5% and 22% for predicting no change", "least_change_taken_as_resolved": "13%"}, "mean bond length": {"bar": "missed, with an error in a change of 2.7% among films, against a bar of 2% and 22% for predicting no change", "least_change_taken_as_resolved": "4%"}, "mean coordination number": {"bar": "missed, with an error in a change of 13% (15% among films), against a bar of 10% and 69% for predicting no change", "least_change_taken_as_resolved": "17%"}}, "failed": {"Tauc gap, between like materials": "an error in a change of 29%, against a bar of 9% and 24% for predicting no change"}}, "atoms_in_the_cell": {"Ge": 25, "Se": 38, "Te": 37}, "density_g_per_cm3": 4.766, "youngs_modulus_gpa": 18.15, "mean_coordination": 2.52, "mean_bond_length_angstrom": 2.517, "formation_energy_ev_per_atom": -0.07, "bulk_modulus_gpa": 13.049, "shear_modulus_gpa": 7.156, "failures": [], "structure_from_the_learned_potential": {"cubic_cell_side_angstrom": 14.983, "positions_angstrom": {"Ge": [[7.961, 13.318, 11.317], [0.311, 11.536, 9.83], [14.299, 5.767, 10.96], [2.394, 5.251, 8.891], [11.76, 2.944, 5.716], [1.669, 3.138, 4.418], [6.496, 1.508, 9.953], [6.771, 0.36, 3.809], [8.932, 7.784, 0.271], [11.66, 6.252, 9.596], [1.964, 3.64, 11.633], [6.622, 1.071, 6.891], [7.713, 4.072, 14.94], [8.517, 7.87, 10.202], [11.545, 9.287, 1.189], [2.361, 11.235, 6.849], [14.942, 13.346, 0.692], [1.011, 0.263, 3.411], [4.97, 3.852, 12.401], [10.589, 4.147, 1.845], [14.205, 7.608, 2.977], [13.524, 4.766, 5.381], [13.659, 13.552, 12.343], [12.29, 6.882, 5.971], [9.208, 10.735, 8.979]], "Se": [[10.041, 4.174, 6.798], [0.69, 4.304, 6.299], [8.367, 1.146, 8.543], [14.349, 11.649, 2.297], [6.882, 3.588, 11.042], [3.379, 2.104, 12.753], [8.265, 1.888, 14.2], [10.37, 9.347, 14.131], [5.456, 4.726, 14.552], [0.082, 4.445, 12.794], [7.388, 12.225, 9.27], [13.188, 4.461, 9.274], [10.087, 14.424, 11.292], [13.032, 8.769, 4.683], [0.196, 12.176, 13.609], [13.922, 0.784, 13.193], [9.372, 5.692, 9.792], [0.116, 10.953, 7.512], [10.026, 7.943, 2.417], [2.045, 14.192, 1.539], [6.169, 14.029, 5.75], [1.549, 2.994, 9.43], [2.656, 1.033, 4.989], [8.07, 8.821, 8.021], [13.782, 5.259, 3.055], [13.567, 8.173, 0.748], [3.498, 5.505, 11.381], [7.021, 2.438, 5.001], [14.3, 13.716, 10.065], [5.244, 0.401, 2.092], [12.086, 8.012, 8.053], [4.782, 1.637, 8.313], [8.116, 4.218, 2.244], [3.345, 13.019, 8.078], [0.097, 2.387, 2.813], [6.079, 14.786, 11.537], [10.01, 9.597, 10.91], [12.391, 6.897, 11.792]], "Te": [[3.78, 9.06, 7.416], [11.767, 11.719, 2.136], [0.843, 7.625, 9.891], [9.174, 10.932, 4.996], [2.882, 9.22, 12.849], [14.066, 9.673, 11.103], [2.864, 11.99, 10.369], [5.032, 9.577, 11.235], [6.154, 10.449, 5.969], [9.439, 5.691, 13.816], [3.378, 10.694, 0.214], [6.704, 7.421, 11.991], [4.995, 11.473, 3.648], [2.305, 11.958, 4.378], [7.914, 11.759, 13.349], [11.167, 1.941, 3.403], [3.668, 4.509, 3.389], [11.236, 12.636, 12.777], [3.395, 6.893, 5.592], [6.533, 13.631, 0.181], [4.117, 13.045, 13.979], [9.166, 14.516, 2.956], [10.054, 5.926, 4.931], [14.322, 13.707, 4.736], [14.735, 0.536, 6.82], [6.571, 8.902, 0.468], [12.157, 1.086, 7.523], [10.282, 13.337, 5.94], [10.707, 2.421, 14.623], [11.357, 11.755, 7.971], [5.597, 7.591, 2.695], [2.399, 6.025, 1.475], [7.196, 7.993, 4.847], [4.512, 4.993, 7.282], [1.777, 8.315, 2.865], [8.274, 11.799, 2.469], [13.068, 0.216, 0.544]]}}, "structure_relaxed_by_dft": {"cubic_cell_side_angstrom": 14.922, "positions_angstrom": {"Ge": [[7.899, 13.209, 11.164], [0.298, 11.496, 9.97], [14.253, 5.701, 10.959], [2.466, 5.286, 8.848], [11.785, 2.927, 5.736], [1.668, 3.199, 4.432], [6.495, 1.433, 9.834], [6.681, 0.511, 3.627], [8.884, 7.656, 0.175], [11.629, 6.263, 9.568], [2.018, 3.624, 11.57], [6.546, 1.043, 6.74], [7.767, 3.931, 14.858], [8.536, 8.005, 10.072], [11.483, 9.181, 1.09], [2.297, 11.111, 6.977], [14.914, 13.2, 0.85], [1.068, 0.285, 3.482], [5.061, 3.774, 12.316], [10.666, 4.038, 1.775], [14.106, 7.592, 2.969], [13.459, 4.797, 5.421], [13.494, 13.511, 12.524], [12.235, 6.908, 5.993], [9.265, 10.832, 8.79]], "Se": [[10.067, 4.136, 6.883], [0.678, 4.293, 6.333], [8.317, 0.996, 8.384], [14.218, 11.55, 2.478], [6.975, 3.472, 10.971], [3.433, 2.026, 12.593], [8.315, 1.721, 14.152], [10.314, 9.231, 13.967], [5.507, 4.62, 14.477], [0.14, 4.393, 12.786], [7.32, 12.158, 9.099], [13.12, 4.432, 9.251], [10.07, 14.183, 11.054], [12.924, 8.779, 4.654], [0.022, 11.981, 13.708], [14.104, 0.753, 13.37], [9.33, 5.784, 9.756], [0.052, 10.881, 7.661], [9.959, 7.859, 2.334], [2.104, 14.039, 1.662], [6.058, 14.016, 5.495], [1.501, 3.046, 9.367], [2.736, 1.137, 4.988], [8.271, 8.846, 7.835], [13.692, 5.263, 3.074], [13.568, 8.148, 0.714], [3.602, 5.462, 11.321], [6.995, 2.513, 4.938], [14.014, 13.56, 10.211], [5.214, 0.644, 1.879], [12.142, 8.045, 8.07], [4.759, 1.613, 8.227], [8.197, 4.077, 2.225], [3.238, 12.994, 8.085], [0.127, 2.383, 2.822], [5.994, 14.649, 11.385], [10.027, 9.743, 10.774], [12.343, 6.829, 11.803]], "Te": [[3.669, 8.951, 7.665], [11.706, 11.628, 1.987], [0.888, 7.571, 9.91], [8.989, 11.05, 4.816], [2.894, 9.121, 12.744], [14.037, 9.558, 11.186], [2.835, 12.159, 10.457], [4.988, 9.751, 11.134], [6.081, 10.375, 5.909], [9.484, 5.542, 13.709], [3.274, 10.626, 0.182], [6.706, 7.553, 11.829], [4.628, 10.716, 3.632], [2.308, 12.054, 4.552], [7.799, 11.693, 13.228], [11.149, 1.868, 3.466], [3.644, 4.587, 3.4], [11.011, 12.878, 13.112], [3.299, 7.008, 5.593], [6.45, 13.644, 0.01], [3.951, 13.007, 13.934], [9.056, 14.515, 2.808], [9.988, 5.885, 5.019], [14.398, 13.667, 4.945], [14.786, 0.47, 7.075], [6.538, 8.811, 0.412], [12.158, 1.057, 7.53], [10.14, 13.465, 5.609], [10.759, 2.329, 14.434], [11.306, 11.83, 7.626], [5.733, 7.401, 2.648], [2.378, 6.091, 1.468], [7.219, 7.905, 4.869], [4.523, 5.073, 7.185], [1.707, 8.334, 2.895], [7.893, 11.953, 2.34], [13.116, 0.202, 0.731]]}}, "run_times": ["melt and quench on a learned NEP in LAMMPS, and an anneal on PET-MAD-S 1.6, 6 runs (100 atoms): 657 to 1,114 s each on 4 vCPUs (AMD EPYC, Intel Xeon).", "r²SCAN+rVV10 relaxation in VASP, 6 runs (100 atoms): 599 to 1,266 s each on 16 vCPUs (AMD EPYC).", "r²SCAN response to a field in VASP, 4 runs (100 atoms): 1,834 to 4,206 s each on 16 vCPUs (AMD EPYC).", "r²SCAN+rVV10 force constants in VASP, 4 runs (100 atoms): 787 to 1,098 s each on 16 vCPUs (AMD EPYC, Intel Xeon).", "r²SCAN+rVV10 elastic constants in VASP, 6 runs (100 atoms): 796 to 1,374 s each on 16 vCPUs (AMD EPYC).", "HSE06 levels in VASP, 4 runs (100 atoms): 182 to 254 s each on 16 vCPUs (AMD EPYC, Intel Xeon).", "r²SCAN optical spectrum in VASP, 4 runs (100 atoms): 488 to 933 s each on 16 vCPUs (AMD EPYC)."]}